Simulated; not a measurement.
{"formula": "ScTe5", "space_group": "Cmcm", "property": "Bader charges", "method": {"name": "r²SCAN+rVV10, with Bader's analysis of the density", "program": "our DFT code", "known_error": "In our tests on over 100 crystals, our DFT code's and VASP's mean charges of an element differed by 0.01 e in the median, and by about 0.3 e at most, in perchlorates, where our DFT code's match a calculation with all the electrons."}, "notes": ["Sites are numbered by element in the order of the structure's list, and are given only where an element's atoms differ by 0.05 e or more.", "A Bader charge is not an oxidation state: in a salt it's usually smaller, and in an alloy it also counts how the atoms share the space.", "Our own script averages the atoms' charges, and gives any maximum of the density on a bond between two like atoms of a non-metal or metalloid to those atoms.", "Electrons between the atoms, as in an electride, count as an atom's unless the density has a maximum there.", "The values leave out spin–orbit coupling."], "values": {"mean_charges_e": {"Sc": 1.61, "Te": -0.32}, "charges_of_unlike_sites_e": {"Te1": -0.5, "Te2": -0.15, "Te3": -0.4}, "mean_basin_volumes_Å3": {"Sc": 11.5, "Te": 37.6}}, "structure": {"cell": {"a": 3.853, "b": 15.277, "c": 13.679}, "sites": [["Sc", "4c", 0, 0.1838, 0.25], ["Te", "4c", 0, 0.8321, 0.25], ["Te", "8f", 0, 0.29, 0.067], ["Te", "8f", 0, 0.4378, 0.6508]], "relaxed_in": "r²SCAN+rVV10", "starting_structure": "a calculated one from the Alexandria database"}, "ground_state": {"method": "r²SCAN+rVV10", "program": "our DFT code", "energy_above_hull_meV_per_atom": 60, "magnetic_order": "none"}, "run_times": {"this_property": ["Our DFT code, r²SCAN+rVV10 single point with Bader charges (12 atoms, 240 k-points): 21 s on 16 vCPUs (AMD EPYC)."]}}